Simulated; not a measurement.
{"formula": "V2O3", "space_group": "P2_1/c", "property": "electric field gradients and quadrupole couplings", "method": {"name": "r²SCAN+U (U = 1 eV on V)", "program": "dft", "known_error": "In our tests on 74 crystals, none a known magnet or with a U, 83 quadrupole couplings lay typically 10% from the measured ones, but small ones can be far off, and in four salts with nearly degenerate d orbitals Fe's Mössbauer splittings were mostly 1.6 to 3 times too large."}, "notes": ["The gradients are for atoms at rest. Vzz is the tensor's principal value of largest size. A coupling is the size of eQVzz/h, for the isotope's tabulated quadrupole moment Q (Stone, IAEA, INDC(NDS)-0833, 2021). A site's number counts its element's sites in the structure's order.", "The gradients are those of the magnetic state, whose order, uneven filling of the orbitals or slight distortion can give a site a gradient or an asymmetry that the structure's symmetry forbids. Where it makes a site's atoms differ, the largest is given. An NQR line leaves out the hyperfine field of that order, which would split it.", "The remaining notes are on the crystal's structure and ground state.", "In our tests on oxides, the gap in r²SCAN with a U missed measured ones by 0.5 eV on average, and was about as often too wide as too narrow.", "r²SCAN+U can choose the wrong magnetic order, or give one to a crystal that really has none."], "caution": "Some of these results are doubtful; see the notes after them.", "structure": {"cell": {"a": 3.69, "b": 11.855, "c": 5.369, "beta": 108.01}, "sites": [["V", "4e", 0.1135, 0.1598, 0.1727], ["V", "4e", 0.3397, 0.0507, 0.7122], ["O", "4e", 0.1751, 0.5051, 0.818], ["O", "4e", 0.1814, 0.1932, 0.5425], ["O", "4e", 0.4283, 0.6093, 0.4139]], "relaxed_in": "r²SCAN+U (U = 1 eV on V)", "starting_structure": "a calculated one from the Materials Project"}, "values": {"sites": {"V1": {"Vzz_1e21_V_per_m2": -7.23, "asymmetry": 0.15, "Vzz_axis": "at 30° to its shortest bond (to O)", "isotope": "51V", "quadrupole_coupling_size_MHz": 9.1, "highest_NQR_line_MHz": 1.95}, "V2": {"Vzz_1e21_V_per_m2": -6.35, "asymmetry": 0.88, "Vzz_axis": "towards a neighbouring O", "isotope": "51V", "quadrupole_coupling_size_MHz": 7.99, "highest_NQR_line_MHz": 1.57}, "O1": {"Vzz_1e21_V_per_m2": -2.07, "asymmetry": 0.59, "isotope": "17O", "quadrupole_coupling_size_MHz": 1.28, "highest_NQR_line_MHz": 0.364}, "O2": {"Vzz_1e21_V_per_m2": -2.09, "asymmetry": 0.49, "isotope": "17O", "quadrupole_coupling_size_MHz": 1.3, "highest_NQR_line_MHz": 0.372}, "O3": {"Vzz_1e21_V_per_m2": -3.12, "asymmetry": 0.84, "isotope": "17O", "quadrupole_coupling_size_MHz": 1.93, "highest_NQR_line_MHz": 0.524}}}, "ground_state": {"method": "r²SCAN+U", "program": "dft", "energy_above_hull_meV_per_atom": 99, "magnetic_order": "antiferromagnetic", "kind_of_order_is_decided_in_this_method": false}, "notes_on_the_results": {"notes": ["By Löwdin's projections, V1's d orbitals hold 3.28 electrons, and dxy + dx²−y² − (dxz + dyz)/2 − dz² is −0.17, with z along the axis of Vzz; V2's d orbitals hold 3.31 electrons, and dxy + dx²−y² − (dxz + dyz)/2 − dz² is −0.54, with z along the axis of Vzz. These counts move charge from anions to cations, so they compare only between sites with like neighbours, and to about 0.03 electron. A positive imbalance makes Vzz more positive, but uneven p orbitals, which aren't counted, often outweigh it.", "Where the asymmetry is near 1, Vzz's sign and axis say little.", "The remaining notes are on the crystal's structure and ground state.", "The crystal lies 99 meV per atom above another structure of this formula, a measured one (COD 1532125) in space group C2/c.", "The electrons with a U may settle in several states, and this is the lowest that a search found in this cell."]}, "run_times": {"this_property": ["r²SCAN+U single point with electric field gradients (20 atoms, 176 k-points, spin-polarised): 44 s on 16 vCPUs (AMD EPYC).", "r²SCAN+U single point (20 atoms, 176 k-points, spin-polarised): 68 s on 16 vCPUs (AMD EPYC).", "Together these used 30 vCPU-minutes."]}}